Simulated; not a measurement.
{"formula": "Fe2AlB2", "space_group": "Cmmm", "property": "plasma frequency and Fermi velocity", "method": {"name": "r²SCAN", "program": "The DFT code and BoltzTraP2 26.3.1", "known_error": "In our tests on 28 metals, its plasma frequencies missed the measured ones by 13% in the median and were mostly too high, most of all in the magnets Fe and FeSn, at 1.7 and 2.6 times the measured."}, "notes": ["BoltzTraP2 interpolated the bands from 709 irreducible k-points. The sums over the Fermi surface are at 300 K, without spin–orbit coupling. The plasma frequency is Drude's, unscreened. All electrons are taken to have one mean free path λ, which isn't calculated. Correlations that make electrons heavier are left out.", "These are the figures of the magnetic order that is given, and can change much with that order.", "The remaining notes are on the crystal's structure and ground state.", "r²SCAN can give a metal moments that are too large, or that the real one lacks, and can choose the wrong order."], "structure": {"cell": {"a": 2.89, "b": 10.94, "c": 2.864}, "sites": [["Fe", "4i", 0, 0.1472, 0], ["Al", "2c", 0.5, 0, 0.5], ["B", "4j", 0, 0.2943, 0.5]], "relaxed_in": "r²SCAN", "starting_structure": "a measured one from the Crystallography Open Database"}, "values": {"plasma_frequency_eV": 3.53, "rms_fermi_velocity_1e5_m_per_s": 5.8, "resistivity_times_mean_free_path_1e-16_ohm_m2": 24.2, "lowest_plasma_frequency_eV": 2.58, "highest_plasma_frequency_eV": 4.24, "resistivity_times_mean_free_path_along_best_axis_1e-16_ohm_m2": 17.0, "resistivity_times_mean_free_path_along_worst_axis_1e-16_ohm_m2": 45.7, "spin_polarisation_of_current_percent": 98}, "ground_state": {"method": "r²SCAN", "program": "dft", "energy_above_hull_meV_per_atom": 0, "magnetic_order": "ferromagnetic"}, "notes_on_the_results": {"notes": ["The plasma frequency is 4.24 eV along c, 3.58 along a and 2.58 along b, with a root mean square of 3.53.", "The resistivity times λ is 17.0 × 10⁻¹⁶ Ω m² along c, 23.2 along a and 45.7 along b, with a harmonic mean of 24.2.", "The mean plasma frequency is 3.51 eV for the majority spin and 0.37 eV for the minority spin, which add in squares. In these sums the two spins have 0.11 and 0.01 states per eV and atom, with root-mean-square velocities of 6.13 and 1.80 × 10⁵ m/s. With one relaxation time, the current's spin polarisation is 98%, in favour of the majority spin."]}, "run_times": {"this_property": ["r²SCAN single point with band energies, 3 runs (5 atoms, 2,304 k-points, spin-polarised): from 13 s (bands at 709 k-points) to 15 s (bands at 320 k-points) on 16 vCPUs, summing to 42 s.", "BoltzTraP2, band interpolation and Boltzmann transport, 2 runs (5 atoms, 7 bands): 12 s (264 irreducible k-points) and 16 s (709 irreducible k-points) on 4 vCPUs (AMD EPYC).", "Together these used 13 vCPU-minutes."]}}